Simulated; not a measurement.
{"formula": "LaNiCuGaSn", "space_group": "P4/nmm", "property": "Bader charges", "method": {"name": "r²SCAN, with Bader's analysis of the density", "program": "our DFT code", "known_error": "In our tests on over 100 crystals, our DFT code's and VASP's mean charges of an element differed by 0.01 e in the median, and by about 0.3 e at most, in perchlorates, where our DFT code's match a calculation with all the electrons."}, "notes": ["A Bader charge is not an oxidation state: in a salt it's usually smaller, and in an alloy it also counts how the atoms share the space.", "Our own script averages the atoms' charges, and gives any maximum of the density on a bond between two like atoms of a non-metal or metalloid to those atoms.", "Electrons between the atoms, as in an electride, count as an atom's unless the density has a maximum there.", "The values leave out spin–orbit coupling."], "values": {"mean_charges_e": {"La": 1.52, "Ni": -0.67, "Cu": -0.34, "Ga": -0.09, "Sn": -0.42}, "mean_basin_volumes_Å3": {"La": 22.1, "Ni": 16.8, "Cu": 16.5, "Ga": 17.2, "Sn": 24.4}}, "structure": {"origin_choice": 2, "cell": {"a": 4.4, "c": 10.015}, "sites": [["La", "2c", 0.25, 0.25, 0.2556], ["Ni", "2c", 0.25, 0.25, 0.6033], ["Cu", "2a", 0.75, 0.25, 0], ["Ga", "2b", 0.75, 0.25, 0.5], ["Sn", "2c", 0.25, 0.25, 0.8555]], "relaxed_in": "r²SCAN", "starting_structure": "a calculated one from the Open Quantum Materials Database"}, "ground_state": {"method": "r²SCAN", "program": "our DFT code", "energy_above_hull_meV_per_atom": 8, "magnetic_order": "none"}, "run_times": {"this_property": ["Our DFT code, r²SCAN single point with Bader charges (10 atoms, 486 k-points): 45 s on 4 vCPUs (AMD EPYC)."]}}